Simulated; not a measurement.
{"formula": "MnF5", "space_group": "Pnma", "property": "magnetic ground state among collinear orders", "method": {"name": "r²SCAN+U+rVV10 (U = 1.7 eV on Mn)", "program": "dft", "known_error": "On oxides and halides with a U in our tests, it told rightly whether a magnet has a net moment or is an antiferromagnet in 158 of 184, missed measured ordered moments by 0.3 μB on average, and gave an order to 10 of 11 that really have none. Its competing phases and elements may have used one too. Put on one zero, their energies agreed within 0.13 meV per atom in nine of ten, but about one magnetic run in fifty ended in another state."}, "notes": ["The moments are spins alone, and a site's is that within a sphere whose radius is about 0.4 of its atom's shortest bond.", "A label such as F4 counts that element's sites, in the structure's order.", "In our tests on five chlorides and bromides, the gap in r²SCAN with a U was up to 1.5 eV too narrow. We have tested no fluoride, whose gap may be several eV too narrow."], "caution": "Some of these results are doubtful; see the notes after them.", "structure": {"cell": {"a": 5.25, "b": 7.877, "c": 7.502}, "sites": [["Mn", "4c", 0.264, 0.25, 0.0783], ["F", "4c", 0.0888, 0.25, 0.3047], ["F", "4c", 0.4257, 0.25, 0.8833], ["F", "4c", 0.4804, 0.25, 0.5305], ["F", "8d", 0.2273, 0.536, 0.6191]], "relaxed_in": "r²SCAN+U+rVV10 (U = 1.7 eV on Mn)", "starting_structure": "a guess, made by putting other elements into another crystal's structure, and relaxing or resizing it with learned potentials"}, "values": {"magnetic_order": "ferromagnetic", "kind_of_order_is_decided_in_this_method": true, "net_moment_μB_per_formula_unit": 2.0, "magnetisation_T": 0.3, "site_moments_μB": {"Mn": 1.81, "F4": -0.09}, "list_of_orders": [{"order": "parallel spins", "energy_meV_per_magnetic_atom": 0}, {"order": "spins opposed in all of the Mn–Mn pairs at 3.68 Å, none at 4.80 Å and all at 5.58 Å", "energy_meV_per_magnetic_atom": 2.7}, {"order": "spins opposed in none of the Mn–Mn pairs at 3.68 Å, half at 4.80 Å and none at 5.58 Å", "energy_meV_per_magnetic_atom": 5.6}, {"order": "spins opposed in half of the Mn–Mn pairs at 3.68 Å, all at 4.80 Å and half at 5.58 Å", "energy_meV_per_magnetic_atom": 6.0}]}, "ground_state": {"method": "r²SCAN+U+rVV10", "program": "dft", "energy_above_hull_meV_per_atom": 74}, "notes_on_the_results": {"notes": ["By their coarse meshes of k-points, the list's energies can be several meV off.", "Another structure of this formula, one built by analogy with a form of CrF₅, in space group Pbcm, lies 16 meV per atom below the crystal.", "The pairs that F bridges at over 140° are Mn–F–Mn at 3.68 Å (146°).", "This is the lowest state found from 23 collinear starts. The list's distances and energies, per Mn, are from rougher runs with fewer k-points, on the structure relaxed from parallel spins. With the two compared states relaxed and with the full k-points, the best other state lies 2.6 meV per Mn higher. The list leaves out further states, from +6.3 up.", "The electrons with a U may settle in several states, and this is the lowest that a search found in this cell."]}}